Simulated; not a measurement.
{"formula": "Y2AuGa2", "space_group": "C2/m", "property": "Bader charges", "method": {"name": "r²SCAN, with Bader's analysis of the density", "program": "our DFT code", "known_error": "In our tests on over 100 crystals, our DFT code's and VASP's mean charges of an element differed by 0.01 e in the median, and by about 0.3 e at most, in perchlorates, where our DFT code's match a calculation with all the electrons."}, "notes": ["Sites are numbered by element in the order of the structure's list, and are given only where an element's atoms differ by 0.05 e or more.", "A Bader charge is not an oxidation state: in a salt it's usually smaller, and in an alloy it also counts how the atoms share the space.", "Our own script averages the atoms' charges, and gives any maximum of the density on a bond between two like atoms of a non-metal or metalloid to those atoms.", "Electrons between the atoms, as in an electride, count as an atom's unless the density has a maximum there.", "The values leave out spin–orbit coupling."], "structure": {"cell": {"a": 10.63, "b": 4.398, "c": 10.575, "beta": 117.55}, "sites": [["Y", "4i", 0.0164, 0, 0.3302], ["Y", "4i", 0.186, 0, 0.1085], ["Au", "4i", 0.2724, 0, 0.6628], ["Ga", "4i", 0.3632, 0, 0.4426], ["Ga", "4i", 0.4732, 0, 0.1083]], "relaxed_in": "r²SCAN", "starting_structure": "a calculated one from the Alexandria database"}, "values": {"mean_charges_e": {"Y": 1.66, "Au": -1.6, "Ga": -0.87}, "charges_of_unlike_sites_e": {"Y1": 1.69, "Y2": 1.64, "Ga1": -0.33, "Ga2": -1.4}, "mean_basin_volumes_Å3": {"Y": 16.8, "Au": 27.9, "Ga": 24.1}}, "ground_state": {"method": "r²SCAN", "program": "our DFT code", "energy_above_hull_meV_per_atom": 17, "magnetic_order": "none"}, "run_times": {"this_property": ["Our DFT code, r²SCAN single point with Bader charges (10 atoms, 480 k-points): 19 s on 16 vCPUs (AMD EPYC)."]}}